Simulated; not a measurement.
{"material": "amorphous Ge₂₃Te₄₄Se₃₃", "nominal_atomic_percent": {"Ge": 23.0, "Se": 33.0, "Te": 44.0}, "how_its_cells_were_made": "A learned potential (a NEP) cooled 6 melts of about 100 atoms (starting temperature 1200 K) at 0.7 K/ps, under 0.3 GPa, and another, PET-MAD, annealed them. VASP, in r²SCAN+rVV10 without spin, then relaxed each glass's atoms and volume at 0 K. The melts were cooled under a load, which was chosen to bring six trial glasses near their measured densities. So fast a quench leaves more disorder than a real glass has, and the composition may really crystallise or unmix.", "cell": "Number 1 of 6. One cell's values scatter about the glass's.", "atoms_in_the_cell": {"Ge": 23, "Se": 33, "Te": 44}, "structure": {"method": "A learned potential's quench, last relaxed in r²SCAN+rVV10 by our DFT code.", "cubic_cell_side_angstrom": 15.007, "positions_angstrom": {"Ge": [[9.76, 11.15, 14.4], [3.55, 1.43, 9.34], [8.48, 7.75, 14.09], [1.16, 1.62, 14.87], [4.09, 4.16, 11.42], [12.59, 7.31, 6.57], [7.63, 4.71, 4.31], [14.49, 7.85, 13.39], [3.6, 13.79, 4.18], [10.19, 0.64, 9.38], [13.55, 4.52, 14.16], [12.67, 14.95, 9.4], [12.84, 13.11, 12.44], [2.62, 13.44, 7.67], [12.43, 2.33, 4.16], [7.43, 4.69, 13.18], [12.04, 1.85, 12.04], [4.5, 0.28, 1.55], [9.02, 7.34, 5.1], [11.39, 14.41, 6.08], [1.98, 5.26, 12.35], [6.24, 12.28, 0.08], [6.85, 1.63, 11.15]], "Se": [[12.89, 6.2, 12.64], [11.96, 2.78, 14.2], [13.46, 8.86, 0.3], [5.19, 0.56, 3.81], [0.5, 5.92, 10.5], [5.34, 4.42, 4.78], [13.49, 14.76, 7.19], [9.66, 9.1, 0.67], [2.85, 13.62, 1.93], [2.51, 3.51, 9.57], [11.67, 0.08, 3.82], [13.94, 12.49, 3.22], [11.05, 8.55, 5.19], [7.54, 2.35, 13.34], [12.26, 3.07, 6.46], [7.08, 11.35, 2.08], [11.11, 14.71, 12.64], [1.73, 14.9, 9.31], [13.6, 12.9, 10.19], [1.94, 11.25, 8.4], [6.22, 14.67, 0.01], [9.23, 5.51, 14.48], [8.85, 5.29, 6.31], [14.77, 2.32, 3.59], [4.64, 0.75, 11.37], [13.84, 5.16, 1.44], [1.74, 14.23, 5.58], [7.72, 11.69, 13.28], [13.94, 1.57, 10.66], [6.8, 3.3, 9.51], [0.43, 3.34, 13.15], [1.59, 14.84, 13.33], [8.3, 6.59, 2.96]], "Te": [[11.84, 8.21, 9.89], [9.47, 0.94, 6.92], [14.44, 0.68, 1.58], [14.66, 3.97, 6.59], [14.9, 13.12, 14.12], [10.85, 11.88, 6.11], [0.11, 8.68, 3.13], [14.07, 6.01, 4.85], [7.85, 11.48, 9.09], [0.99, 9.7, 5.56], [4.97, 10.06, 2.7], [5.88, 8.08, 14.43], [7.74, 5.62, 10.68], [10.55, 11.84, 8.88], [3.33, 8.29, 5.57], [10.29, 2.98, 10.52], [4.85, 6.58, 10.43], [5.25, 5.47, 7.26], [0.68, 11.11, 1.98], [5.22, 13.54, 7.75], [11.67, 11.4, 2.83], [4.18, 12.52, 12.07], [11.5, 5.86, 8.43], [5.28, 5.4, 14.48], [3.9, 11.27, 14.52], [3.41, 2.56, 0.74], [7.17, 9.05, 5.65], [7.44, 8.83, 8.38], [0.23, 9.67, 11.71], [1.97, 7.92, 10.06], [4.68, 9.92, 11.23], [4.77, 11.61, 5.0], [8.2, 14.48, 10.6], [8.51, 2.53, 3.21], [10.33, 13.05, 1.06], [10.91, 3.68, 2.5], [11.56, 10.82, 12.53], [12.02, 6.98, 1.25], [4.32, 10.12, 8.49], [8.97, 8.29, 11.64], [5.05, 1.25, 7.25], [1.74, 6.94, 14.31], [13.94, 8.93, 8.09], [2.59, 6.07, 7.11]]}}, "density": {"method": "The volume that VASP's r²SCAN+rVV10 gave after the learned potential's quench.", "known_error": "It was about 4% under the measured density in 32 chalcogenide glasses and films.", "g_per_cm3": 4.86}, "thermal_conductivity": {"method": "Calculated by the harmonic theory of Allen and Feldman, in r²SCAN+rVV10 without spin, by our plane-wave PAW DFT code. That relaxed the cell's atoms again at its volume, to 0.003 eV/Å, and found its force constants by perturbation theory, at 300 eV and Γ. They were interpolated to 4×4×4 wavevectors, with the long-ranged forces of the Born charges. A mode's diffusivity sums its couplings to the others by the heat flux, and we gave that sum's delta function a Gaussian's standard deviation of 0.32 meV, which is four spacings of the lower half of the modes. The modes have Bose–Einstein statistics, and the structure is frozen at every temperature. Anharmonicity, the long free paths of sound waves, any electrons' heat and a film's interfaces are left out.", "known_error": "It usually reads low, and it failed its check on changes. For about 35 chalcogenide glasses and films at room temperature, it gave a median of about 0.75 of the measured value, and 0.6 to 1.15 for eight in ten. Most bulk selenides read about 0.7, as did Ge₂Sb₂Te₅, the best-measured film, while one laboratory's films and two Te-rich glasses mostly read high. It followed the changes among bulk Ge–Ga–Se glasses, but among like tellurides it did worse than assuming none. Other temperatures are unchecked, and many such glasses soften or crystallise below 600 K.", "at_300_k_w_per_m_k": 0.122, "along_x_y_and_z_at_300_k_w_per_m_k": [0.112, 0.134, 0.122], "by_temperature_w_per_m_k": {"100 K": 0.114, "150 K": 0.119, "200 K": 0.121, "250 K": 0.122, "300 K": 0.122, "400 K": 0.123, "500 K": 0.123, "600 K": 0.123}}, "dielectric_response": {"method": "Perturbation theory in r²SCAN+rVV10 by our DFT code, on one shifted k-point, with the ions' part from the harmonic modes at Γ. One soft mode can dominate that part in a cell.", "known_error": "These weren't checked against measurements, and defect levels in a quenched cell's gap can inflate them. In 99 chalcogenide cells the electronic constant was a median 6% above that of a method in VASP, and the static one 9%. In this cell, the program warned that the k-points may be too few for this response.", "electronic_dielectric_constant": 10.4, "static_dielectric_constant": 16.1, "mean_born_charges_e": {"Ge": 2.34, "Se": -1.41, "Te": -0.16}}, "run_times": ["r²SCAN+rVV10 relaxation, perturbation theory with a field and Allen–Feldman sums in our DFT code (100 atoms): 2,961 s on 16 vCPUs (AMD EPYC)."]}